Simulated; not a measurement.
{"formula": "Ca2AgBiS4", "space_group": "Fmm2", "property": "point defect", "of": {"defect": "Li on Ca's site"}, "method": {"name": "r²SCAN supercell at one k-point, searched from several starting structures in PBEsol, corrected for its size, and set against HSE06's band edges", "program": "VASP 6.6.1, with our DFT code for the band edges and the permittivity, and pydefect 0.10.1 for the correction", "known_error": "Twenty-four acceptors' levels were 0.26 eV from measured ones on average, and mostly too deep, and localised holes were up to 0.8 eV too deep; formation energies were 0.5 eV off for Schottky and Frenkel pairs, nearly all in halides, and a like calculation of neutral oxygen vacancies was 0.8 eV off."}, "notes": ["Charges from +3 to −1 were calculated, in a supercell of 48 atoms whose images lie 10.6 Å apart. There, at one mean-value k-point, away from Γ, VASP relaxed 18 defect structures with PBEsol, and then, with r²SCAN, the best at each charge that the defect held. A relaxation stops, often at its first step in the second functional, once it is predicted to gain under 4 meV more in the first or 8 meV in the second, and that gain is counted. One that runs out of steps may have up to 50 meV left. The size correction (after Kumagai and Oba) uses a static permittivity of 26 to 71 by axis.", "Only the nearest neighbours are listed, so longer bonds may be left out.", "The remaining notes are on the crystal's structure and ground state.", "The ground state's two gaps alone don't show whether spin–orbit coupling has inverted the bands.", "r²SCAN puts Cu's and Ag's filled d levels too high, so such a compound's gap is typically 0.6 to 1.1 eV too narrow, and can close.", "With spin–orbit coupling a gap in r²SCAN is usually too narrow, unless the bands are inverted, so it needn't be nearer the real one than the gap without."], "caution": "Some of these results are doubtful; see the notes after them.", "structure": {"cell": {"a": 8.003, "b": 11.466, "c": 8.03}, "sites": [["Ag", "4a", 0, 0, 0], ["Ca", "8b", 0.25, 0.25, 0.2178], ["Bi", "4a", 0, 0, 0.4846], ["S", "8c", 0, 0.2459, 0.4687], ["S", "8d", 0.2394, 0, 0.7117]], "relaxed_in": "r²SCAN", "starting_structure": "a calculated one from the Alexandria database"}, "values": {"host_band_gap_eV": 1.31, "stable_charges": [0, -1], "further_charges_may_be_stable": true, "transition_levels": [{"charges": "0/-1", "above_valence_band_eV": 0.2, "below_conduction_band_eV": 1.11}], "formation_energy_with_fermi_level_at_valence_band_top_eV": {"0": 0.31, "-1": 0.51}, "formation_energy_with_fermi_level_in_mid_gap_eV": -0.15, "growth_for_these_energies": {"favours_the_defect": "most", "chemical_potentials_from_elements_at_0_K_eV": {"Li": -2.3, "Ca": -4.89}, "in_equilibrium_with": ["the phases into which the crystal would decompose, in its place", "solid CaS from the Materials Project", "solid AgBiS₂ from our own calculations", "solid AgS₂ (structure by analogy)", "solid Ag₂S from the Materials Project", "solid LiBi₃S₅ from OQMD"]}, "unpaired_electrons": {"0": 1, "-1": 0}}, "ground_state": {"method": "r²SCAN", "program": "our DFT code", "energy_above_hull_meV_per_atom": 13, "magnetic_order": "none"}, "notes_on_the_results": {"notes": ["Aligned by the mean electrostatic potential, HSE06's valence-band top lies 0.35 eV below r²SCAN's, and its conduction-band bottom 0.05 eV above r²SCAN's, whose gap is 0.91 eV with the supercell's settings. These values leave out spin–orbit coupling, which narrows the ground state's gap by 0.68 eV. Unless it is said below, a deep level stays put while those edges move, so its depth changes by that edge's shift.", "At the level (0/−1) the hole is localised on a single Ag (one with 5 S neighbours), though it is at the point of spreading. Its energy is taken from the orbital that it empties, in the distorted cell with that orbital filled, since r²SCAN would spread it out, and moves with the valence-band top from r²SCAN to HSE06. In our tests holes that spread this far over their neighbours came out 0.2 to 0.3 eV too deep in a cell of the usual size. So this acceptor may really be shallow. It isn't known whether the defect can turn positive, since no starting structure put a second hole into the first one's distortion.", "At a charge of −1, it has 6 S at 2.73 to 2.99 Å, where Ca had 6 S at 2.83 to 2.87 Å. At a charge of 0 the defect has the localised hole. 36% of its orbital is on one Ag, with 40% in all on four S nearby. The Ag's 5 bonds to S, of 2.62 to 2.98 Å, change by between −0.24 and +0.29 Å. The Ag moves 0.37 Å relative to those neighbours.", "These energies put the crystal 13 meV per atom above its competing phases of other formulas, which is within the functional's error, so it is taken as level with them, which narrows the chemical potentials' range or fixes them.", "The following capture's numbers are only for information, and aren't settled, since the carrier is loosely trapped, and in GaN such a one's emission came out 0.8 eV too low. At a charge of 0 the defect can capture an electron from the conduction-band bottom, which frees 1.11 eV. The atoms then move, by 6.1 amu^½ Å in mass-weighted distance, and give 0.31 eV to phonons, so the emission peaks at 0.80 eV. Of that relaxation, 0.14 eV is the correction for the cell's size, mostly for the ions' polarisation beyond it. The motion and its forces are only those within the cell. By the forces that set off that motion, the phonons' mean energy is 23 meV, and so the Huang–Rhys factor is 13. That makes the band 0.20 eV wide at half its height in the cold, and 0.31 eV at 300 K. The two states' parabolas cross 0.50 eV up, which is the classical barrier to capture without light. Any error in HSE06's gap passes into these energies.", "At a charge of +3 at least one starting structure didn't settle, or rearranged the whole cell, and is left out.", "With the Fermi level at the valence-band top, the formation energy is 1.77 eV at a charge of +1. By these runs that charge is never stable, and in a larger cell the defect may not keep it.", "With the Fermi level less than 0.80 eV below the conduction-band bottom its energy is below zero, so it would form until it had pushed the Fermi level back."]}, "run_times": {"this_property": ["Our DFT code, r²SCAN single point (8 atoms, 4×4×4 k-mesh): 14 s on 4 vCPUs (AMD EPYC).", "Our DFT code, HSE06 single point with band energies (8 atoms, 75 k-points, bands at 7 k-points): 79 s on 16 vCPUs (AMD EPYC).", "Our DFT code, HSE06 single point (8 atoms, 75 k-points): 37 s on 16 vCPUs (AMD EPYC).", "Our DFT code, r²SCAN single point with band energies (8 atoms, 5×5×5 k-mesh, bands at 4 k-points): 10 s on 4 vCPUs (AMD EPYC).", "Our DFT code, r²SCAN DFPT Γ-point phonons, permittivity and Born charges with their ground state (8 atoms, 128 k-points, 9×9×9 k-mesh for the density and further k-points of its own for the field's response): 2.1 min on 16 vCPUs (AMD EPYC).", "Our DFT code, r²SCAN DFPT Γ-point phonons with their ground state (8 atoms, 432 k-points): 50 s on 16 vCPUs (AMD EPYC).", "pydefect, finite-size charge corrections, 34 runs: 2 to 5 s each on 4 vCPUs, summing to 92 s.", "Its runs, timed or not, include those on the perfect crystal, and any on an element, but not those behind its hull of competing phases."]}}